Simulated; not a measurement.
{"formula": "V3W3Al2", "space_group": "Pmm2", "property": "magnetic ground state among collinear orders", "method": {"name": "r²SCAN", "program": "dft", "known_error": "On metals of V to Ni other than oxides and halides in our tests, it told rightly whether a magnet has a net moment or is an antiferromagnet in 82 of 96, made strong magnets' net moments 14% too large on average, and gave moments to 13 of 22 that have no magnetic order. Its competing phases and elements may have used any of our builds. Put on one zero, their energies agreed within 0.13 meV per atom in nine of ten, but about one magnetic run in fifty ended in another state."}, "notes": ["The moments are spins alone, and a site's is that within a sphere whose radius is about 0.4 of its atom's shortest bond.", "A label such as V1 counts that element's sites, in the structure's order.", "The values with spin–orbit coupling rest on a further run, with no atom moved and the spins started along c. All the others leave it out.", "Moments that are too large can reverse the polarisation's sign, as they do in iron.", "In our tests r²SCAN made most magnetic metals' net moments too large, a few by over half. A weak moment can be several times too large, and even a large one may not be real."], "caution": "Some of these results are doubtful; see the notes after them.", "values": {"magnetic_order": "ferromagnetic", "kind_of_order_is_decided_in_this_method": false, "net_moment_μB_per_formula_unit": 0.69, "magnetisation_T": 0.069, "site_moments_μB": {"V1": 0.22, "V2": 0.16}, "spin_polarisation_at_fermi_level_percent": -25, "with_spin_orbit": {"sizes_of_spin_moments_μB": {"V": 0.16}, "net_spin_moment_μB_per_formula_unit": 0.61}, "without_it_on_the_same_k_points": {"sizes_of_spin_moments_μB": {"V": 0.19}, "net_spin_moment_μB_per_formula_unit": 0.73}, "list_of_orders": [{"order": "parallel spins (0.2 μB on only 1/3 of the V)", "energy_meV_per_magnetic_atom": 0}, {"order": "no moments", "energy_meV_per_magnetic_atom": 1.8}]}, "structure": {"cell": {"a": 4.802, "b": 4.995, "c": 4.852}, "sites": [["V", "1a", 0, 0, 0], ["V", "2f", 0.2569, 0.5, 0.2538], ["W", "1a", 0, 0, 0.503], ["W", "2h", 0.5, 0.2504, 0.7468], ["Al", "1b", 0, 0.5, 0.7555], ["Al", "1c", 0.5, 0, 0.2437]], "relaxed_in": "r²SCAN", "starting_structure": "a calculated one from the Open Quantum Materials Database"}, "ground_state": {"method": "r²SCAN", "program": "dft", "energy_above_hull_meV_per_atom": 70}, "notes_on_the_results": {"notes": ["By their coarse meshes of k-points, the list's energies can be several meV off.", "The polarisation is averaged over about 0.1 eV, and is negative since it favours the minority spin.", "Another structure of this formula, one from OQMD in space group R32, lies 23 meV per atom below the crystal.", "The magnetic order is undecided, since the lowest states are too close to rank with confidence. One of them has no moments, and the values are for another. DFT often gives a metal weak moments that the real one lacks, so this one's may not be real.", "This is the lowest state found from six collinear starts. The list's distances and energies, per V, are from rougher runs with fewer k-points, on the structure relaxed from parallel spins. With the full k-points, and relaxed only where that promised a gain, the best other state lies 2.3 meV per V higher."]}}